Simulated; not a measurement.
{"formula": "La2SiCl2", "space_group": "P-3m1", "property": "relaxed structure and formation energy", "method": {"name": "r²SCAN+rVV10", "program": "dft"}, "notes": ["The hull is built from a list of measured and predicted phases of these elements, in the same method. Most of those were relaxed by a learned potential and then loosely by DFT, which in a few left the potential's cell as it was.", "The formation energy is relative to double hcp La, diamond Si and Cl₂ molecules.", "Our list of phases has no other structure of this formula, so none was compared."], "caution": "Some of these results are doubtful; see the notes after them.", "values": {"formation_energy_eV_per_atom": -1.908, "energy_above_hull_meV_per_atom": 14, "cohesive_energy_eV_per_atom": 5.09, "band_gap_eV": 0.55, "gap_is_direct": false, "least_direct_gap_eV": 0.67, "density_g_per_cm3": 4.33, "volume_Å3_per_atom": 28.89, "magnetic_order": "none", "dimensions_of_bonding": 3, "is_polar": false, "nearest_neighbours_Å": {"La–Cl": 2.94, "La–Si": 3.08}, "neighbours": {"La": "4 Cl (3 at 2.94 and 1 at 3.58 Å) and 3 Si at 3.08 Å [LaCl₄, all to one side, with angles of 61 and 98°]", "Si": "6 La at 3.08 Å [octahedron]", "Cl": "4 La (3 at 2.94 and 1 at 3.58 Å)"}, "lowest_mixture_of_other_formulas": [{"formula": "La3SiCl3", "space_group": "I4_132", "share_of_atoms": 0.636, "formation_energy_eV_per_atom": -1.987, "structure_is_from": "the Materials Project"}, {"formula": "La3Si3Cl2", "space_group": "C2/m", "share_of_atoms": 0.291, "formation_energy_eV_per_atom": -1.543, "structure_is_from": "the Materials Project"}, {"formula": "LaCl3", "space_group": "P6_3/m", "share_of_atoms": 0.073, "formation_energy_eV_per_atom": -2.871, "structure_is_from": "the Materials Project"}], "energy_above_that_mixture_meV_per_atom": 14}, "structure": {"cell": {"a": 4.455, "c": 8.404}, "sites": [["La", "2d", "1/3", "2/3", 0.2016], ["Si", "1a", 0, 0, 0], ["Cl", "2d", "1/3", "2/3", 0.6279]], "relaxed_in": "r²SCAN+rVV10", "before_relaxation": {"source": "a calculated one from the Alexandria database", "space_group": "P-3m1", "cell": {"a": 4.37, "c": 9.777}, "sites": [["La", "2d", "1/3", "2/3", 0.176], ["Si", "1a", 0, 0, 0], ["Cl", "2d", "1/3", "2/3", 0.6654]]}}, "notes_on_the_results": {"notes": ["DFT reaches this structure both by itself and after a learned potential has taken the relaxation's first steps. No distortion of lower symmetry was looked for, except any that an order of spins or orbitals brings, so the crystal may be unstable against one.", "With a gap as narrow as this crystal's, r²SCAN+rVV10 can put the wrong valley lowest, as it does in Ge.", "Through its 4 Cl, La shares edges with 3 La, and corners with 6 La (La–Cl–La 98°). That count leaves out Si.", "The crystal's strongest bonds, judged by their lengths, formed layers before its relaxation, and now form a three-dimensional network. A bond that joins them, La–Cl, has shortened from 4.78 to 3.58 Å.", "No moments survive from a start with parallel spins.", "The band gap is indirect, from Γ to M. The least direct gap lies at M.", "At its size, the gap in r²SCAN+rVV10 is typically 20 to 40% too narrow, by our tests, and can be under half the real one."], "on_the_method": {"known_error": "On compounds with a large volume per atom in our tests, it missed measured formation enthalpies by 0.06 eV per atom and volumes by 1.7% on average. Its competing phases and elements may have used any of our builds. Put on one zero, their energies agreed within 0.13 meV per atom in nine of ten, but about one magnetic run in fifty ended in another state."}}, "run_times": {"relaxation_and_ground_state": ["The learned potential PET-MAD, first guess at the structure, which DFT may not use (5 atoms): 12 s on 4 vCPUs (AMD EPYC).", "r²SCAN+rVV10 single point, 4 runs (5 atoms): from 11 s (576 k-points) to 15 s (81 k-points, spin-polarised) on 4 vCPUs (Intel Xeon), summing to 52 s.", "r²SCAN+rVV10 relaxation, 5 runs (5 atoms): from 6 s (75 k-points, 2 steps) to 18 s (196 k-points, 8 steps) on 4 vCPUs (Intel Xeon), summing to 54 s.", "r²SCAN+rVV10 relaxation (5 atoms, 375 k-points, 6 steps): 9 s on 16 vCPUs (Intel Xeon).", "r²SCAN+rVV10 single point with band energies, 2 runs (5 atoms, 196 k-points): 10 s (bands at 20 k-points) and 15 s (bands at 118 k-points) on 4 vCPUs (Intel Xeon).", "Together these used 12 vCPU-minutes."]}}